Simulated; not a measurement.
{"formula": "Ag5Cl5F2", "space_group": "C2/m", "property": "a calculation that gave no result", "of": {"calculation": "a calculation of field gradients", "settings": {"element": "Cl", "spin_orbit": false}}, "method": {"name": "a calculation of field gradients, for the crystal as relaxed in r²SCAN", "program": "dft"}, "notes": ["The remaining notes are on the crystal's structure and ground state.", "Without a U, r²SCAN can turn an insulating oxide or halide with moments into a metal.", "r²SCAN can give a metal moments that are too large, or that the real one lacks, and can choose the wrong order."], "structure": {"cell": {"a": 12.761, "b": 3.653, "c": 10.675, "beta": 85.82}, "sites": [["Ag", "2a", 0, 0, 0], ["Ag", "4i", 0.118, 0, 0.6028], ["Ag", "4i", 0.3754, 0, 0.7462], ["Cl", "2d", 0, 0.5, 0.5], ["Cl", "4i", 0.2501, 0, 0.3388], ["Cl", "4i", 0.3665, 0, 1.0043], ["F", "4i", 0.0173, 0, 0.2348]], "relaxed_in": "r²SCAN", "starting_structure": "a calculated one from the Alexandria database"}, "ground_state": {"method": "r²SCAN", "program": "dft", "energy_above_hull_meV_per_atom": 21, "magnetic_order": "antiferromagnetic"}, "notes_on_the_results": {"notes": ["The electrons settled in another state when they were calculated again."]}, "run_times": {"this_calculation": ["r²SCAN single point with electric field gradients, 3 runs (24 atoms, spin-polarised): from 2.7 min (180 k-points) to 9.1 min (360 k-points) on 16 vCPUs (AMD EPYC), summing to 16 min."]}}